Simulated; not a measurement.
{"formula": "NiPd6Sb", "space_group": "C2/m", "property": "orbital make-up of the electronic states", "method": {"name": "r²SCAN, with Löwdin's projections of the states", "program": "our DFT code", "known_error": "In our tests on 61 crystals, our DFT code and VASP agreed within 0.05 eV on a centre and 1 point on a share nine times in ten, but another choice of orbitals often changes a share by 10 to 60% of itself, and typically moves a centre by 0.1 eV, or by 0.3 for an early metal's d and 0.7 for a metal's p."}, "notes": ["Our DFT code projects the states on free atoms' orbitals, made orthogonal by Löwdin's method, and our own script averages over energy, so counts and shares are approximate.", "A shell's centre is the mean energy of the middle 80% of its filled states, over all its element's atoms, and its marks are the means around their 10% and 90% points. Its count includes its share of the bonds, so a formally empty shell has one too.", "Energies are from the Fermi level, and states are counted down to −12 eV, or −17 for Sb 5s and Sb 5p. A shell may have gaps between its marks, so its centre is a mean and needn't be a level. Weight in a distant band can pull a mark far out, and the centre too.", "Densities of states are of both spins, and are converged to about 5%, except beside narrow peaks and in dips. Those at the Fermi level are averaged over about 0.1 eV, so beside a steep edge they take in its tail.", "The rest of the states lies in shells that aren't named, such as most elements' outer s, or in no orbital, as between the atoms. Most metals' empty p shells aren't projected on, so their neighbours' counts and shares take in part of that weight.", "These states are calculated without spin–orbit coupling, which would split Sb 5p.", "The remaining notes are on the crystal's structure and ground state.", "r²SCAN can give a metal moments that are too large, or that the real one lacks, and can choose the wrong order."], "caution": "The crystal's structure or ground state is in some doubt; see the notes after the results.", "structure": {"cell": {"a": 8.549, "b": 4.077, "c": 7.852, "beta": 117.49}, "sites": [["Ni", "2a", 0, 0, 0], ["Pd", "4i", 0.236, 0, 0.8753], ["Pd", "4i", 0.2545, 0, 0.372], ["Pd", "4i", 0.4947, 0, 0.7704], ["Sb", "2c", 0, 0, 0.5]], "relaxed_in": "r²SCAN", "starting_structure": "a calculated one from the Alexandria database"}, "values": {"filled_shells": {"Ni 3d": {"electrons_per_atom": 8.6, "centre_eV": -2.29, "lower_mark_eV": -4.2, "upper_mark_eV": -0.8}, "Pd 4d": {"electrons_per_atom": 9.4, "centre_eV": -2.79, "lower_mark_eV": -4.8, "upper_mark_eV": -0.8}, "Sb 5s": {"electrons_per_atom": 1.5, "centre_eV": -10.33, "lower_mark_eV": -11.4, "upper_mark_eV": -2.9}, "Sb 5p": {"electrons_per_atom": 3.1, "centre_eV": -4.74, "lower_mark_eV": -6.4, "upper_mark_eV": -1.2}}, "states_at_the_fermi_level_per_eV_per_atom": 0.41, "mean_states_per_eV_per_atom_in_ranges_from_the_fermi_level": {"−1.5 to 0 eV": 1.33, "−0.3 to 0 eV": 0.56, "0 to 0.3 eV": 0.49, "0 to 1.5 eV": 0.44}, "shares_at_the_fermi_level_percent": {"Pd 4d": 54, "Ni 3d": 19, "Sb 5p": 10, "Sb 5s": 2, "the rest": 15}, "states_at_the_fermi_level_per_eV_per_atom_of_its_element": {"Ni 3d": 0.62, "Pd 4d": 0.29, "Sb 5s": 0.062, "Sb 5p": 0.33}}, "ground_state": {"method": "r²SCAN", "program": "our DFT code", "energy_above_hull_meV_per_atom": 38, "magnetic_order": "ferromagnetic", "kind_of_order_is_decided_in_this_method": false}, "notes_on_the_results": {"notes": ["Within 1.5 eV of the Fermi level the density of states, per eV and atom and averaged over about 0.1 eV, is highest (1.97) at the lower end of that range. Within 1.5 eV of the Fermi level it is lowest (0.31) at the upper end of that range.", "The remaining notes are on the crystal's structure and ground state.", "The magnetic order is undecided, since the lowest states are too close to rank with confidence."]}, "run_times": {"this_property": ["Our DFT code, r²SCAN single point with density of states (8 atoms, 10×10×10 k-mesh, 18×18×18 k-mesh for the density of states, spin-polarised): 3.8 min on 16 vCPUs (AMD EPYC)."]}}